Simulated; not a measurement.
{"formula": "Cs2AgSnBr5", "space_group": "Cmc2_1", "property": "orbital make-up of the electronic states", "method": {"name": "r²SCAN+rVV10, with Löwdin's projections of the states", "program": "our DFT code", "known_error": "In our tests on 61 crystals, our DFT code and VASP agreed within 0.05 eV on a centre and 1 point on a share nine times in ten, but another choice of orbitals often changes a share by 10 to 60% of itself, and typically moves a centre by 0.1 eV, or by 0.3 for an early metal's d and 0.7 for a metal's p."}, "notes": ["Our DFT code projects the states on free atoms' orbitals, made orthogonal by Löwdin's method, and our own script averages over energy, so counts and shares are approximate.", "A shell's centre is the mean energy of the middle 80% of its filled states, over all its element's atoms, and its marks are the means around their 10% and 90% points. Its count includes its share of the bonds, so a formally empty shell has one too.", "Energies are from the valence-band top, and states are counted down to −12 eV, or −17 for Cs 5p, Sn 5s, Sn 5p and Br 4p. A shell may have gaps between its marks, so its centre is a mean and needn't be a level. Weight in a distant band can pull a mark far out, and the centre too.", "The shares of the highest filled and the lowest empty state are means over any states that are degenerate with them. Those within 0.3 eV can differ, since a flatter band nearby can outweigh that state.", "The rest of the states lies in shells that aren't named, such as most elements' outer s, or in no orbital, as between the atoms. Most metals' empty p shells aren't projected on, so their neighbours' counts and shares take in part of that weight.", "The empty d shell of Cs isn't projected on, so the other atoms' shares take in part of that weight.", "These states are calculated without spin–orbit coupling, which would split Br 4p, Cs 5p and Sn 5p.", "The remaining notes are on the crystal's structure and ground state.", "r²SCAN+rVV10 puts Cu's and Ag's filled d levels too high, so such a compound's gap is typically 1 to 2 eV too narrow, and can close."], "structure": {"cell": {"a": 4.547, "b": 20.302, "c": 14.141}, "sites": [["Cs", "4a", 0, 0.1099, 0], ["Cs", "4a", 0, 0.1283, 0.3823], ["Ag", "4a", 0, 0.4427, 0.2308], ["Sn", "4a", 0, 0.2053, 0.6781], ["Br", "4a", 0, 0.0509, 0.6315], ["Br", "4a", 0, 0.2859, 0.041], ["Br", "4a", 0, 0.3071, 0.3223], ["Br", "4a", 0, 0.342, 0.6889], ["Br", "4a", 0, 0.4996, 0.3972]], "relaxed_in": "r²SCAN+rVV10", "starting_structure": "a calculated one from the Alexandria database"}, "values": {"filled_shells": {"Cs 5p": {"electrons_per_atom": 6.0, "centre_eV": -7.2, "lower_mark_eV": -7.4, "upper_mark_eV": -6.9}, "Ag 4d": {"electrons_per_atom": 9.9, "centre_eV": -2.04, "lower_mark_eV": -3.2, "upper_mark_eV": -0.5}, "Sn 5s": {"electrons_per_atom": 2.0, "centre_eV": -4.92, "lower_mark_eV": -7.0, "upper_mark_eV": -0.2}, "Sn 5p": {"electrons_per_atom": 1.5, "centre_eV": null, "lower_mark_eV": null, "upper_mark_eV": -2.3}, "Br 4p": {"electrons_per_atom": 5.6, "centre_eV": -1.95, "lower_mark_eV": -3.5, "upper_mark_eV": -0.6}}, "shares_within_0.3_eV_of_the_valence_band_top_percent": {"Br 4p": 65, "Ag 4d": 21, "Sn 5s": 12, "Sn 5p": 1, "the rest": 2}, "shares_within_0.3_eV_of_the_conduction_band_bottom_percent": {"Sn 5p": 75, "Br 4p": 11, "the rest": 14}, "shares_of_the_highest_filled_state_percent": {"Br 4p": 62, "Ag 4d": 36, "the rest": 1}, "shares_of_the_lowest_empty_state_percent": {"Sn 5p": 74, "Br 4p": 9, "the rest": 17}}, "ground_state": {"method": "r²SCAN+rVV10", "program": "our DFT code", "energy_above_hull_meV_per_atom": 45, "magnetic_order": "none"}, "notes_on_the_results": {"notes": ["Part of Sn 5p lies far down, among the s bands, which pull its lower mark down to −13.6 eV, and can pull its centre too, which comes out at −4.01 eV, so neither is given as a value.", "The highest energy at which Cs 5p holds most of the states is −7.00 eV, and the next band begins 0.50 eV above that."]}, "run_times": {"this_property": ["Our DFT code, r²SCAN+rVV10 single point with density of states (18 atoms, 108 k-points, 676-point k-mesh for the density of states): 3.2 min on 16 vCPUs (Intel Xeon)."]}}